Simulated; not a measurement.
{"formula": "MgF2", "space_group": "P4_2/mnm", "property": "phonon spectrum", "method": {"name": "harmonic phonons by finite displacements in r²SCAN", "program": "The DFT code for the forces and phonopy 4.13 for the interpolation, with our own scripts for the force constants and sums", "known_error": "In our tests of r²SCAN on insulators without moments, the highest optical frequency at Γ, without any longitudinal shift, was typically 1.3% from the measured one (91 crystals) and the entropy at 298 K 1.2% (62), with nine in ten within about 6 and 4%, but one soft polar mode was 30% too low."}, "notes": ["The force constants are from frozen waves at 11 distinct wavevectors, on a superlattice that is at least 13 Å across.", "The LO–TO splitting is from Born charges and ε∞ found by perturbation theory with r²SCAN.", "The optical frequencies at Γ are without the shift of the longitudinal modes.", "The sums over the modes are given whether or not the crystal survives to each temperature, and leave out anharmonicity and thermal expansion.", "An instability between the calculated wavevectors could be missed, as could a weak one to a uniform strain.", "The Debye temperature is that of a Debye spectrum with the same mean frequency, and can lie far from the usual one, which rests on the sound waves.", "The dispersion's lines are in the reciprocal axes of the conventional cell, and run from Γ up to the wave that doubles the primitive cell. A point with * is interpolated, which is least sure for the lowest branches, and can make a real mode imaginary. At ζ = 0 the longitudinal modes have their shift for that direction.", "The remaining notes are on the crystal's structure and ground state.", "The gap of a halide in r²SCAN is typically 25 to 35% too narrow, by our tests."], "structure": {"cell": {"a": 4.622, "c": 3.046}, "sites": [["Mg", "2a", 0, 0, 0], ["F", "4f", 0.303, 0.303, 0]], "relaxed_in": "r²SCAN", "starting_structure": "a calculated one from the Materials Project"}, "values": {"has_imaginary_modes": false, "highest_frequency_cm-1": 623, "optical_frequencies_at_gamma_cm-1": [85, 207, 246, 246, 298, 298, 300, 408, 413, 417, 417, 431, 461, 461, 517], "highest_longitudinal_frequency_at_gamma_cm-1": 623, "frequencies_at_zone_boundary_cm-1": {"M": [115, 115, 149, 149, 200, 200, 221, 221, 300, 300, 419, 419, 448, 448, 495, 495, 499, 499], "A": [120, 120, 194, 194, 267, 267, 288, 288, 323, 323, 400, 400, 438, 438, 440, 440, 507, 507], "X": [138, 138, 140, 140, 220, 220, 269, 269, 302, 302, 359, 359, 419, 419, 454, 454, 583, 583], "R": [165, 165, 203, 203, 240, 240, 256, 256, 333, 333, 388, 388, 421, 421, 488, 488, 509, 509], "Z": [203, 203, 216, 216, 228, 228, 250, 250, 356, 356, 391, 391, 432, 432, 434, 434, 525, 525]}, "dispersion_cm-1": {"(ζ, 0, 0)": {"ζ = 0": [0, 0, 0, 85, 207, 246, 298, 298, 299, 299, 408, 413, 417, 421, 431, 461, 517, 623], "ζ = 1/8*": [38, 50, 60, 93, 202, 246, 294, 297, 298, 299, 401, 408, 409, 430, 430, 460, 525, 620], "ζ = 1/4*": [75, 96, 107, 124, 188, 249, 280, 292, 300, 301, 383, 389, 411, 428, 439, 459, 543, 612], "ζ = 3/8*": [109, 128, 129, 167, 175, 255, 256, 283, 301, 302, 366, 369, 414, 424, 448, 458, 564, 599], "ζ = 1/2": [138, 138, 140, 140, 220, 220, 269, 269, 302, 302, 359, 359, 419, 419, 454, 454, 583, 583]}, "(ζ, ζ, 0)": {"ζ = 0": [0, 0, 0, 85, 207, 246, 298, 298, 299, 299, 408, 413, 417, 421, 431, 461, 517, 623], "ζ = 1/8*": [36, 53, 101, 103, 198, 242, 290, 294, 298, 300, 383, 409, 426, 427, 429, 463, 527, 616], "ζ = 1/4*": [71, 101, 136, 177, 178, 229, 257, 269, 299, 302, 362, 413, 425, 439, 442, 472, 530, 593], "ζ = 3/8*": [101, 136, 157, 165, 174, 211, 220, 243, 299, 301, 405, 417, 421, 447, 460, 490, 513, 551], "ζ = 1/2": [115, 115, 149, 149, 200, 200, 221, 221, 300, 300, 419, 419, 448, 448, 495, 495, 499, 499]}, "(0, 0, ζ)": {"ζ = 0": [0, 0, 0, 85, 207, 246, 246, 298, 298, 299, 413, 417, 417, 431, 461, 461, 517, 622], "ζ = 1/8*": [57, 57, 100, 109, 236, 236, 243, 294, 313, 313, 406, 406, 415, 431, 455, 455, 514, 616], "ζ = 1/4": [117, 117, 135, 209, 221, 221, 277, 318, 331, 331, 381, 381, 422, 427, 445, 445, 505, 597], "ζ = 3/8*": [176, 177, 177, 209, 209, 251, 293, 299, 299, 380, 383, 383, 417, 430, 438, 438, 503, 565], "ζ = 1/2": [203, 203, 216, 216, 228, 228, 250, 250, 356, 356, 391, 391, 432, 432, 434, 434, 525, 525]}}, "density_of_states": {"bin_width_cm-1": 40, "percent_of_modes": [0, 1, 2, 9, 9, 11, 9, 8, 9, 8, 12, 9, 7, 4, 2, 0]}, "mean_frequency_cm-1": 327, "mean_frequency_by_element_cm-1": {"Mg": 350, "F": 315}, "debye_temperature_of_the_mean_frequency_K": 626, "widest_gap_cm-1": 0, "zero_point_energy_meV_per_atom": 60.7, "vibrational_free_energy_meV_per_atom": {"50 K": 61, "100 K": 60, "200 K": 52, "298 K": 37, "600 K": -48, "1000 K": -217}, "vibrational_entropy_J_per_K_mol_atoms": {"50 K": 0.6, "100 K": 3.4, "200 K": 11.4, "298 K": 18.7, "600 K": 34.1, "1000 K": 46.4}, "isochoric_heat_capacity_J_per_K_mol_atoms": {"50 K": 1.7, "100 K": 7.2, "200 K": 16.0, "298 K": 20.0, "600 K": 23.5, "1000 K": 24.4}, "isochoric_specific_heat_at_298_K_J_per_g_K": 0.965, "mean_on_site_force_constant_N_per_m": {"Mg": 200, "F": 129}, "rms_displacement_along_one_axis_at_298_K_Å": {"Mg": 0.076, "F": 0.091}, "rms_displacement_along_one_axis_at_0_K_Å": {"Mg": 0.05, "F": 0.059}, "rms_displacement_by_axis_at_298_K_Å": {"Mg": {"c": 0.069, "perpendicular to c": 0.079}, "F": {"c": 0.082, "perpendicular to c": 0.095}}}, "measured": ["The measured heat capacity is 20.53 J/(K·mol of atoms), at 298 K (quoted by the CRC Handbook of Chemistry and Physics, 2000).", "The measured standard entropy is 19.07 J/(K·mol of atoms), at 298 K (quoted by the CRC Handbook of Chemistry and Physics, 2000).", "The measured highest Raman-active phonon that isn't an LO mode is 515 cm⁻¹, at room temperature, by Raman scattering, on a single crystal (Porto et al., Physical Review, 1967).", "A measured heat capacity is at constant pressure, and so tends to lie above one at constant volume. It also includes any share of the spins and of the conduction electrons.", "A measured entropy includes any share of the spins and of the conduction electrons, and what expansion adds, which a value at a fixed volume leaves out.", "A measured frequency includes anharmonicity, which a harmonic one leaves out, and a mode that the measurement doesn't see can lie higher.", "Measured: Debye temperature 535 K (tetragonal, single crystal).", "Measured: Debye temperature 602 K (rutile type, derived from elastic constants).", "Measured: heat capacity 61.54 J/(mol K) (sellaite, 298 K).", "Measured: heat capacity 60 J/(mol K) (polycrystal, 298 K).", "Measured: heat capacity 61.6 J/(mol K) (298 K).", "Measured: highest zone-centre phonon 511.2 cm⁻¹ (rutile, single crystal, 300 K, Raman spectroscopy).", "Measured: standard entropy 57.26 J/(mol K) (298 K).", "Measured: standard entropy 13.68 cal/(mol K), or 19.08 J/(K·mol of atoms) (single crystal, 298.15 K, adiabatic calorimetry).", "Measured: standard entropy 13.68 cal/(mol K) (single crystal, 298.15 K, adiabatic calorimetry)."], "ground_state": {"method": "r²SCAN", "program": "dft", "energy_above_hull_meV_per_atom": 0, "magnetic_order": "none"}, "notes_on_the_results": {"notes": ["The zone's boundary is listed only where a wave doubles the cell. The softest mode there has 56% of its kinetic energy on Mg and 44% on F, and moves the atoms mostly perpendicular to c. Mg moves furthest.", "The spectrum has no gap wider than 6 cm⁻¹.", "The remaining notes are on the crystal's structure and ground state.", "The crystal's relaxation began in space group Pnnm with 6 atoms in the primitive cell, and ended within 0.03 Å of the higher symmetry of space group P4_2/mnm."]}, "run_times": {"this_property": ["r²SCAN single point, 17 runs: from 5 s (6 atoms, 256 k-points) to 16 s (12 atoms, 128 k-points) on 4 vCPUs (AMD EPYC), summing to 3.4 min.", "r²SCAN single point, 19 runs: from 7 s (24 atoms, 64 k-points) to 34 s (48 atoms, 32 k-points) on 16 vCPUs, summing to 4.9 min.", "r²SCAN DFPT permittivity and Born charges with their ground state (6 atoms, 128 k-points, further k-points of its own for the field's response): 8 s on 4 vCPUs (AMD EPYC).", "phonopy, phonon spectrum and thermal properties from given force constants (6 atoms): 1 s on 4 vCPUs (Intel Xeon).", "phonopy, phonon density of states from given force constants (6 atoms): 2 s on 4 vCPUs (AMD EPYC).", "phonopy, phonon dispersion from given force constants (6 atoms): 2 s on 4 vCPUs (AMD EPYC).", "Together these used 93 vCPU-minutes."]}}